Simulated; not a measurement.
{"formula": "Cs3AsS4", "space_group": "Pnma", "property": "point defect", "of": {"defect": "As vacancy"}, "method": {"name": "HSE06 supercell at one k-point, with the atoms held where r²SCAN+rVV10 left them after a search in PBEsol, and corrected for its size", "program": "VASP 6.6.1, with our DFT code for the band gap and the permittivities, and pydefect 0.10.1 for the correction"}, "notes": ["Charges from +3 to −5 were calculated, in a supercell of 64 atoms whose images lie 13.7 Å apart. There, at one mean-value k-point, away from Γ, VASP relaxed 62 defect structures with PBEsol, and then, with r²SCAN+rVV10, the best at each charge that the defect held. A relaxation stops, often at its first step in the second functional, once it is predicted to gain under 4 meV more in the first or 8 meV in the second, and that gain is counted. One that runs out of steps may have up to 50 meV left. The size correction (after Kumagai and Oba) uses a static permittivity of 6.5 to 8.5 by axis.", "Only the nearest neighbours are listed, so longer bonds may be left out.", "The remaining notes are on the crystal's structure and ground state.", "The gap in r²SCAN+rVV10 is typically 20 to 30% too narrow, by our tests."], "structure": {"cell": {"a": 9.691, "b": 11.579, "c": 9.68}, "sites": [["Cs", "4c", 0.1577, 0.25, 0.0938], ["Cs", "8d", 0.0373, 0.5391, 0.2956], ["As", "4c", 0.2255, 0.25, 0.522], ["S", "4c", 0.018, 0.25, 0.4343], ["S", "4c", 0.2129, 0.25, 0.746], ["S", "8d", 0.1682, 0.5948, 0.9551]], "relaxed_in": "r²SCAN+rVV10", "starting_structure": "a calculated one from the Alexandria database"}, "values": {"host_band_gap_eV": 3.47, "stable_charges": [3, 2, 1, -1, -3], "transition_levels": [{"charges": "+3/+2", "above_valence_band_eV": 0.03, "below_conduction_band_eV": 3.44}, {"charges": "+2/+1", "above_valence_band_eV": 0.05, "below_conduction_band_eV": 3.42}, {"charges": "+1/-1", "above_valence_band_eV": 2.48, "below_conduction_band_eV": 0.99}, {"charges": "-1/-3", "above_valence_band_eV": 3.42, "below_conduction_band_eV": 0.06}]}, "ground_state": {"method": "r²SCAN+rVV10", "program": "our DFT code", "energy_above_hull_meV_per_atom": 0, "magnetic_order": "none"}, "notes_on_the_results": {"notes": ["VASP then ran HSE06 on eight of the defect's structures and on the perfect cell, with the atoms held. Those are the states that were stable in r²SCAN or might become so, and the hybrid hasn't tested any other charge. The valence-band top is the perfect cell's highest level, moved by r²SCAN's step from its k-point to the true top, and the gap of 3.5 eV is HSE06's by our DFT code.", "As the Fermi level rises through the gap, the defect's charge goes from +3 to +2, then +1, then −1, then −3. (+3/+2) lies 0.03 eV above the valence-band top and 3.44 eV below the conduction-band bottom. (+2/+1) lies 0.05 eV above the valence-band top and 3.42 eV below the conduction-band bottom. (+1/−1) lies 2.48 eV above the valence-band top and 0.99 eV below the conduction-band bottom. It takes more than one electron at once (negative U), and there the charge 0 lies 0.21 eV higher. (−1/−3) lies 3.42 eV above the valence-band top and 0.06 eV below the conduction-band bottom. It takes more than one electron at once (negative U), and there the charge −2 lies 0.43 eV higher.", "Counting from the valence-band top, the study from r²SCAN+rVV10's energies, in the same gap, has (+2/+1) at 0.12 eV; (+1/−1) at 2.37 eV; (−1/−3) at 3.34 eV.", "At a charge of −3, one Cs atom nearby moves 1.4 Å towards the site, and then has 5 S at 3.27 to 3.72 Å and 1 Cs at 3.86 Å, and 6 atoms have between them formed 3 S–S bonds of 2.10 to 2.15 Å. At a charge of −1, one S atom nearby moves 2.5 Å, into the empty site, and then has 2 S at 2.09 Å, and 5 atoms have between them formed 3 S–S bonds of 2.09 to 2.13 Å. At a charge of +1, one S atom nearby moves 1.9 Å, into the empty site, and then has 2 S at 2.04 to 2.08 Å, while one other S atom moves 1.6 Å towards the site, and 4 atoms have between them formed 3 S–S bonds of 2.04 to 2.08 Å. At a charge of +2, with one unpaired electron and 98% of the atoms' spin on four S, one S atom nearby moves 2.4 Å, into the empty site, and then has 2 S at 1.94 to 2.19 Å, while one other S atom moves 1.6 Å towards the site, and 4 atoms have between them formed 3 S–S bonds of 1.94 to 2.19 Å. At a charge of +3, one S atom nearby moves 3.5 Å, into the empty site, and then has 2 S at 2.09 Å, while 2 other S atoms move 2.3 to 2.7 Å, and 5 atoms have between them formed 4 S–S bonds of 2.04 to 2.11 Å.", "At a charge of −3 or above, the vacancy's holes can bond the anions around it in many ways. So further starting structures brought those anions together, or moved one towards the empty site. The most promising new structures, if any, were also relaxed in r²SCAN+rVV10, and count where it finds them clearly lower. A still lower one isn't ruled out. That near the valence-band top, and at so high a charge, (+3/+2) and (+2/+1) may not lie in the gap at all, given the error of the correction for the cell's size. That near the conduction-band bottom, and at so high a charge, (−1/−3) may not lie in the gap at all, given the error of the correction for the cell's size.", "The charge +2 is stable by only 0.01 eV, which is within this method's error, so it may not be stable at all. In the study in r²SCAN, the last hole at a charge of +3 and +2 is bound hardly more deeply, if at all, than one that traps itself in the perfect crystal, which gains 0.51 eV with its self-interaction avoided. So it may belong or pass to the host, and those charges may not be stable. In the study in r²SCAN, the last electron at a charge of −3 is bound hardly more deeply, if at all, than one that traps itself in the perfect crystal, which gains 0.60 eV with its self-interaction avoided. So it may belong or pass to the host, and that charge may not be stable. HSE06 often makes so wide a gap too narrow, by a few tenths of an eV or, in the widest, by over 2 eV, so levels may lie further from one edge or both than is given, and one just inside the true gap may be missed."], "on_the_method": {"known_error": "This sort of defect wasn't checked systematically, but donors' levels deeper than 0.1 eV were 0.3 eV from measured ones on average, and anion vacancies' 0.5 eV."}}, "run_times": {"this_property": ["Our DFT code, r²SCAN single point (32 atoms, 8 k-points): 21 s on 4 vCPUs (Intel Xeon).", "Our DFT code, r²SCAN single point (32 atoms, 36 k-points): 8 s on 16 vCPUs (AMD EPYC).", "Our DFT code, r²SCAN single point with band energies, 3 runs (32 atoms): from 9 s (3×3×3 k-mesh, bands at 4 k-points) to 41 s (8 k-points, bands at 46 k-points) on 16 vCPUs, summing to 64 s.", "Our DFT code, HSE06 single point (32 atoms, 4 k-points): 92 s on 32 vCPUs (Intel Xeon).", "Our DFT code, r²SCAN DFPT Γ-point phonons, permittivity and Born charges with their ground state (32 atoms, 3×3×3 k-mesh, further k-points of its own for the field's response): 3.9 min on 16 vCPUs (Intel Xeon).", "pydefect, finite-size charge corrections, 77 runs: 1 to 4 s each on 4 vCPUs, summing to 2.9 min.", "Its runs, timed or not, include those on the perfect crystal, and the semilocal search for the defect's structures."]}}